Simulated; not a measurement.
{"subject": "A step of wet etching: the Ge–Ge bond of GeH–Ge at a corner of a ten-atom cage cut from germanium and capped with H, as on a (111) face, attacked in water by HF, with 3 further water molecules", "context": "The cluster is a free molecule that stands for one site of germanium, with no lattice to hold it. The etchant is met in dilute HF. Clusters and etchants are crossed systematically, so this needn't be a workable etch, and one step's rate isn't a film's etch rate.", "cluster_smiles": "[GeH2]1[GeH]2[GeH2][GeH]3[GeH2][GeH]1[GeH2][GeH:1]([GeH2]2)[GeH2:2]3", "etchant_smiles": "[FH:3]", "numbered_atoms": "1 is the centre, 2 leaves it, and 3 or an atom like it attacks. Protons on N, O, S and halogens are free to move, so the names are of the starting forms.", "total_charge": 0, "method": {"search": "A learned potential (OrbMol-v2), with a correction for the solvent that we fitted to DFT, searched at random for the complexes, intermediates and saddles, with protons passing directly or by way of the other molecules. It kept only paths on which the named etchant breaks the named bond, though a water may bind the centre too, and which leave the cluster's other bonds whole. So an attack by another of the molecules, on another bond or on a capping group may be faster. Most of that search ran on a quicker network that we taught to copy the potential, which then refined the lowest. All structures are closed shells, so no path by way of radicals, or of the solid's own electrons and holes, was searched.", "structures_and_vibrations": "B3LYP-D4 in PySCF, in a C-PCM continuum of water with SMD's radii (but at least 2 Å for metals), then converged the lowest candidates, followed each saddle downhill to both its ends by relaxations in short steps, and gave the vibrations, by differences of its forces. Its basis is def2-SVP on H to F, and def2-TZVP on heavier atoms without the main groups' f functions, with diffuse functions on N, chalcogens and halogens. Every structure, vibration and energy here is from DFT or beyond. ", "energies": "Final energies are single points by PySCF, in the def2-TZVPD basis with density fitting, in SMD's continuum of water at 25 °C, with SMD18's radii for Br and I and at least 2 Å for each metal. Elements past Kr have def2's scalar-relativistic core potentials, and there is no other relativity, no spin–orbit coupling and no counterpoise correction. The second continuum is C-PCM, with 1.2 times the van der Waals radii (1.32 Å for H, and at least 2.4 Å for metals) and no surface tensions. The values in a vacuum are on the same structures. There most ions with two or more negative charges don't bind their last electrons, which only the basis holds in.", "charges_and_bond_orders": "Charges, Wiberg's bond orders (both in intrinsic atomic orbitals) and frontier levels are ωB97M-V's in SMD. Atoms are numbered by their lines in that point's own structure, and angles are in degrees.", "free_energies": "A free energy adds to each method's energy the zero-point and thermal terms of a rigid rotor and harmonic oscillator, with Grimme's free-rotor entropy for soft modes, at 1 mol/L. Each state is the lowest arrangement that was found for it, with no symmetry number or entropy of conformers, so values are for one bond. Changes of conformer and of hydrogen bonds, the moves of protons away from an intermediate's centre or within the reactants' and products' complexes, and a metal's uptake of water are all taken to be fast.", "barriers_and_rates": "The barrier is the largest rise in free energy along the path, from the separate reactants, their complex, or any intermediate that is reached before that rise's top. B3LYP-D4, with estimated thermal terms, judges which minima off the path are so reached. But where such a minimum seemed deep enough to raise the barrier, and its way in lay within about 30 kJ/mol of that top, ωB97M-V at 25 °C settles it for all methods. Every method's barrier is along the path that is lowest by ωB97M-V, which needn't be its own lowest. Rates are Eyring's, with no tunnelling or recrossing. The continuum is that of pure water at 25 °C at every temperature, which is a rough stand-in for a hot or concentrated bath, and its own entropy is counted in the energy. Bringing molecules together costs a gas's entropy here, so a barrier from the separate reactants probably grows too fast with temperature, by roughly 15 kJ/mol in 100 K, and these rates give no reliable activation energy."}, "known_errors": "These calculations missed their check against measurements, in every method. On 31 measured rates of molecules in water, ωB97M-V's barriers are 13 kJ/mol (17%) off on average, which is over a hundredfold in rate. It orders 49 of 53 clearly different pairs of molecules' rates rightly, but its differences are about as far off as the measured ones are large. Against 19 etch rates of Si, Ge and their compounds, each taken as one site's barrier, it's 27 kJ/mol (30%) off, and orders only 16 of 21 clear pairs rightly, so it doesn't predict selectivities. Its 22 activation energies are 30 kJ/mol (51%) too low on average. No molecule tested an oxidation, fluoride's attack on Si, or any bond of Si or Ge but Si–O, and nothing tested HfO₂, ZrO₂, a low-k film or any III–V compound but AlN. For bonds of Ge, ωB97M-V rightly makes SiGe slower than Si in TMAH, but with a barrier 40 kJ/mol (46%) too high. That of Ge in H₂O₂ is 57 (83%) too high, which wrongly makes it slower than Si there, though it really etches far faster. In our own tests, three new searches in place of the one, with an earlier and less thorough way of following them up, moved 102 barriers by 4 kJ/mol (6%) on average, 13 of them by over 10, and by at most 26. Converging and vibrating the structures again in a triple-zeta basis on every atom moved 21 smaller cases' barriers by 1.2 kJ/mol (1.4%) on average, and by at most 4. The forces leave out the grid's response. Adding it, on a finer grid, moved 34 structures' free energies by 0.3 kJ/mol on average (0.4% of a typical barrier), and by at most 3.", "separate_reactants": {"about": "The zero of every level is the cluster alone at 1 mol/L, and the etchant together with its waters at 1 mol/L, each in the continuum.", "cluster": {"centre": "Ge8", "centre's_charge": 0.04, "centre's_neighbours": [{"atoms": "Ge8–Ge10", "group": "GeH₂(Ge), which leaves", "length_ang": 2.441, "bond_order": 0.98, "charge": 0.17}, {"atoms": "Ge8–Ge7", "group": "GeH₂(Ge)", "length_ang": 2.441, "bond_order": 0.98, "charge": 0.17, "angle_from_the_leaving_atom": 109}, {"atoms": "Ge8–Ge9", "group": "GeH₂(Ge)", "length_ang": 2.441, "bond_order": 0.98, "charge": 0.17, "angle_from_the_leaving_atom": 109}, {"atoms": "Ge8–H22", "group": "H", "length_ang": 1.553, "bond_order": 0.96, "charge": -0.06, "angle_from_the_leaving_atom": 110}], "highest_filled_eV": -8.899, "lowest_empty_eV": 0.932}, "etchant_with_its_waters": {"molecules": "HF + 3 H₂O", "highest_filled_eV": -11.694}}, "mechanism": "dissociative: the bond breaks before the new group binds", "lowest_path_found": [{"point": "the reactants' complex", "molecules": "Ge₁₀H₁₆ + HF + 3 H₂O", "free_energy_at_25_C_kJ_per_mol": {"ωB97M-V": 25.0, "PBE0-D3(BJ)": 23.6, "r²SCAN-D4": 25.5, "LC-ωPBE-D3(BJ)": 22.9, "ωB97M-V in C-PCM": 44.4}, "energy_without_thermal_terms_by_ωB97M-V_kJ_per_mol": -27.0, "centre": "Ge8", "centre's_charge": 0.04, "centre's_neighbours": [{"atoms": "Ge8–Ge10", "group": "GeH₂(Ge), which leaves", "length_ang": 2.442, "bond_order": 0.98, "charge": 0.17}, {"atoms": "Ge8–Ge7", "group": "GeH₂(Ge)", "length_ang": 2.44, "bond_order": 0.98, "charge": 0.16, "angle_from_the_leaving_atom": 109}, {"atoms": "Ge8–Ge9", "group": "GeH₂(Ge)", "length_ang": 2.439, "bond_order": 0.98, "charge": 0.16, "angle_from_the_leaving_atom": 108}, {"atoms": "Ge8–H26", "group": "H", "length_ang": 1.553, "bond_order": 0.96, "charge": -0.06, "angle_from_the_leaving_atom": 110}]}, {"point": "saddle 1", "what": "Between the two ends of its descents, Ge8–Ge10 breaks and H36 moves from F11 to Ge10.", "unstable_mode_per_cm": "1058i", "that_mode_mostly_changes": ["F11–H36", "Ge10–H36"], "free_energy_at_25_C_kJ_per_mol": {"ωB97M-V": 177.1, "PBE0-D3(BJ)": 178.4, "r²SCAN-D4": 169.1, "LC-ωPBE-D3(BJ)": 178.1, "ωB97M-V in C-PCM": 219.4}, "energy_without_thermal_terms_by_ωB97M-V_kJ_per_mol": 144.5, "centre": "Ge8", "centre's_charge": 0.14, "centre's_neighbours": [{"atoms": "Ge8–Ge10", "group": "GeH₂(Ge), which leaves", "length_ang": 2.724, "bond_order": 0.49, "charge": 0.31}, {"atoms": "Ge8–Ge7", "group": "GeH₂(Ge)", "length_ang": 2.442, "bond_order": 0.96, "charge": 0.2, "angle_from_the_leaving_atom": 121}, {"atoms": "Ge8–Ge9", "group": "GeH₂(Ge)", "length_ang": 2.452, "bond_order": 0.95, "charge": 0.2, "angle_from_the_leaving_atom": 93}, {"atoms": "Ge8–H26", "group": "H", "length_ang": 1.544, "bond_order": 0.96, "charge": -0.04, "angle_from_the_leaving_atom": 102}, {"atoms": "Ge8–H36", "group": "H", "length_ang": 1.844, "bond_order": 0.38, "charge": 0.2, "angle_from_the_leaving_atom": 43}], "other_changing_bonds": [{"atoms": "Ge10–H36", "length_ang": 1.859, "bond_order": 0.35}, {"atoms": "F11–H36", "length_ang": 1.396, "bond_order": 0.19}]}, {"point": "intermediate 1", "what": "an intermediate with the bond broken and nothing in its place", "molecules": "Ge₁₀H₁₇⁺ + F⁻ + 3 H₂O", "free_energy_at_25_C_kJ_per_mol": {"ωB97M-V": 150.5, "PBE0-D3(BJ)": 158.2, "r²SCAN-D4": 155.1, "LC-ωPBE-D3(BJ)": 157.0, "ωB97M-V in C-PCM": 226.4}, "energy_without_thermal_terms_by_ωB97M-V_kJ_per_mol": 112.7, "centre": "Ge8", "centre's_charge": 0.35, "centre's_neighbours": [{"atoms": "Ge8–Ge10", "group": "GeH₃(Ge), which leaves", "length_ang": 3.218, "bond_order": 0.18, "charge": 0.49}, {"atoms": "Ge8–Ge7", "group": "GeH₂(Ge)", "length_ang": 2.445, "bond_order": 0.96, "charge": 0.21, "angle_from_the_leaving_atom": 108}, {"atoms": "Ge8–Ge9", "group": "GeH₂(Ge)", "length_ang": 2.446, "bond_order": 0.97, "charge": 0.2, "angle_from_the_leaving_atom": 92}, {"atoms": "Ge8–H26", "group": "H", "length_ang": 1.543, "bond_order": 0.96, "charge": -0.03, "angle_from_the_leaving_atom": 95}]}, {"point": "saddle 2", "what": "Between the two ends of its descents, Ge8–F11 forms.", "unstable_mode_per_cm": "145i", "that_mode_mostly_changes": ["Ge8–F11"], "free_energy_at_25_C_kJ_per_mol": {"ωB97M-V": 164.9, "PBE0-D3(BJ)": 175.4, "r²SCAN-D4": 164.5, "LC-ωPBE-D3(BJ)": 178.7, "ωB97M-V in C-PCM": 209.6}, "energy_without_thermal_terms_by_ωB97M-V_kJ_per_mol": 129.8, "centre": "Ge8", "centre's_charge": 0.49, "centre's_neighbours": [{"atoms": "Ge8–Ge10", "group": "GeH₃(Ge), which leaves", "length_ang": 3.411, "bond_order": 0.14, "charge": 0.46}, {"atoms": "Ge8–Ge7", "group": "GeH₂(Ge)", "length_ang": 2.478, "bond_order": 0.92, "charge": 0.15, "angle_from_the_leaving_atom": 87}, {"atoms": "Ge8–Ge9", "group": "GeH₂(Ge)", "length_ang": 2.441, "bond_order": 0.97, "charge": 0.2, "angle_from_the_leaving_atom": 109}, {"atoms": "Ge8–F11", "group": "F", "length_ang": 2.315, "bond_order": 0.18, "charge": -0.63, "hydrogen_bonds_accepted": 3, "angle_from_the_leaving_atom": 68}, {"atoms": "Ge8–H26", "group": "H", "length_ang": 1.542, "bond_order": 0.95, "charge": -0.05, "angle_from_the_leaving_atom": 114}]}, {"point": "the products' complex", "molecules": "Ge₁₀H₁₇F + 3 H₂O", "free_energy_at_25_C_kJ_per_mol": {"ωB97M-V": 42.5, "PBE0-D3(BJ)": 59.7, "r²SCAN-D4": 53.6, "LC-ωPBE-D3(BJ)": 48.6, "ωB97M-V in C-PCM": 70.0}, "energy_without_thermal_terms_by_ωB97M-V_kJ_per_mol": -0.4, "centre": "Ge8", "centre's_charge": 0.59, "centre's_neighbours": [{"atoms": "Ge8–Ge10", "group": "GeH₃(Ge), which leaves", "length_ang": 4.057, "bond_order": 0, "charge": 0.3}, {"atoms": "Ge8–Ge7", "group": "GeH₂(Ge)", "length_ang": 2.448, "bond_order": 0.96, "charge": 0.15}, {"atoms": "Ge8–Ge9", "group": "GeH₂(Ge)", "length_ang": 2.45, "bond_order": 0.96, "charge": 0.16}, {"atoms": "Ge8–F11", "group": "F", "length_ang": 1.861, "bond_order": 0.53, "charge": -0.59, "hydrogen_bonds_accepted": 1}, {"atoms": "Ge8–H26", "group": "H", "length_ang": 1.549, "bond_order": 0.94, "charge": -0.07}]}], "barrier": {"at_25_C_kJ_per_mol": {"ωB97M-V": 177.1, "PBE0-D3(BJ)": 178.4, "r²SCAN-D4": 169.1, "LC-ωPBE-D3(BJ)": 178.7, "ωB97M-V in C-PCM": 226.4}, "range_over_the_methods_kJ_per_mol": 57.3, "that_range_as_percent_of_ωB97M-V's_barrier": 32, "by_ωB97M-V_it_runs": "from the separate reactants to saddle 1", "its_parts_by_ωB97M-V_kJ_per_mol": {"energy_in_a_vacuum": 223.9, "the_continuum": -79.4, "zero_point_energy": -13.0, "thermal_enthalpy": 7.9, "minus_T_times_entropy": 37.7}}, "rates": [{"celsius": 25, "barrier_by_ωB97M-V_kJ_per_mol": 177.1, "log10_of_the_rate_per_second_with_1_mol_per_L_of_etchant": {"ωB97M-V": -18.2, "PBE0-D3(BJ)": -18.5, "r²SCAN-D4": -16.8, "LC-ωPBE-D3(BJ)": -18.5, "ωB97M-V in C-PCM": -26.9}, "log10_of_the_dilute_rate_constant_from_the_separate_reactants_by_ωB97M-V_L_per_mol_s": -18.2}, {"celsius": 80, "barrier_by_ωB97M-V_kJ_per_mol": 185.2, "log10_of_the_rate_per_second_with_1_mol_per_L_of_etchant": {"ωB97M-V": -14.5, "PBE0-D3(BJ)": -14.7, "r²SCAN-D4": -13.3, "LC-ωPBE-D3(BJ)": -14.8, "ωB97M-V in C-PCM": -21.8}}], "another_path": {"mechanism": "direct: no adduct of the new group was found to lie on the path", "points": ["the reactants' complex", {"point": "held point 1", "what": "No lower saddle was found for this part, in which Ge8–F11 forms, Ge8–Ge10 breaks, H31 moves from F11 to O13 and H35 moves from O13 to O12. In its place this is the structure relaxed with Ge8–Ge10 held apart, from which DFT falls to the bonded side when it's let go.", "force_left_on_that_bond_eV_per_ang": 0.09, "free_energy_at_25_C_kJ_per_mol": {"ωB97M-V": 180.1, "PBE0-D3(BJ)": 189.1, "r²SCAN-D4": 178.6, "LC-ωPBE-D3(BJ)": 207.5, "ωB97M-V in C-PCM": 216.2}, "energy_without_thermal_terms_by_ωB97M-V_kJ_per_mol": 127.5, "centre": "Ge8", "centre's_charge": 0.6, "centre's_neighbours": [{"atoms": "Ge8–Ge10", "group": "GeH₂(Ge), which leaves", "length_ang": 4.797, "bond_order": 0, "charge": -0.42}, {"atoms": "Ge8–Ge7", "group": "GeH₂(Ge)", "length_ang": 2.446, "bond_order": 0.97, "charge": 0.15, "angle_from_the_leaving_atom": 69}, {"atoms": "Ge8–Ge9", "group": "GeH₂(Ge)", "length_ang": 2.447, "bond_order": 0.96, "charge": 0.15, "angle_from_the_leaving_atom": 70}, {"atoms": "Ge8–F11", "group": "F", "length_ang": 1.872, "bond_order": 0.52, "charge": -0.56, "hydrogen_bonds_accepted": 2, "angle_from_the_leaving_atom": 160}, {"atoms": "Ge8–H26", "group": "H", "length_ang": 1.549, "bond_order": 0.94, "charge": -0.07, "angle_from_the_leaving_atom": 101}]}, {"point": "intermediate 2", "what": "an intermediate with the bond broken and a new group on the centre", "molecules": "Ge₁₀H₁₆F⁻ + H₃O⁺ + 2 H₂O", "free_energy_at_25_C_kJ_per_mol": {"ωB97M-V": 159.3, "PBE0-D3(BJ)": 163.1, "r²SCAN-D4": 152.4, "LC-ωPBE-D3(BJ)": 184.7, "ωB97M-V in C-PCM": 176.3}, "energy_without_thermal_terms_by_ωB97M-V_kJ_per_mol": 107.1, "centre": "Ge8", "centre's_charge": 0.6, "centre's_neighbours": [{"atoms": "Ge8–Ge10", "group": "GeH₂(Ge), which leaves", "length_ang": 6.603, "bond_order": 0, "charge": -0.34}, {"atoms": "Ge8–Ge7", "group": "GeH₂(Ge)", "length_ang": 2.455, "bond_order": 0.96, "charge": 0.15, "angle_from_the_leaving_atom": 76}, {"atoms": "Ge8–Ge9", "group": "GeH₂(Ge)", "length_ang": 2.448, "bond_order": 0.96, "charge": 0.16, "angle_from_the_leaving_atom": 90}, {"atoms": "Ge8–F11", "group": "F", "length_ang": 1.865, "bond_order": 0.53, "charge": -0.56, "hydrogen_bonds_accepted": 2, "angle_from_the_leaving_atom": 47}, {"atoms": "Ge8–H26", "group": "H", "length_ang": 1.551, "bond_order": 0.94, "charge": -0.08, "angle_from_the_leaving_atom": 143}]}, {"point": "saddle 3", "what": "Between the two ends of its descents, H35 moves from O13 to Ge10.", "unstable_mode_per_cm": "814i", "that_mode_mostly_changes": ["O13–H35", "Ge10–H35"], "free_energy_at_25_C_kJ_per_mol": {"ωB97M-V": 162.6, "PBE0-D3(BJ)": 164.4, "r²SCAN-D4": 152.4, "LC-ωPBE-D3(BJ)": 179.5, "ωB97M-V in C-PCM": 178.6}, "energy_without_thermal_terms_by_ωB97M-V_kJ_per_mol": 120.1, "centre": "Ge8", "centre's_charge": 0.59, "centre's_neighbours": [{"atoms": "Ge8–Ge10", "group": "GeH₂(Ge), which leaves", "length_ang": 4.917, "bond_order": 0, "charge": -0.21}, {"atoms": "Ge8–Ge7", "group": "GeH₂(Ge)", "length_ang": 2.441, "bond_order": 0.97, "charge": 0.17, "angle_from_the_leaving_atom": 65}, {"atoms": "Ge8–Ge9", "group": "GeH₂(Ge)", "length_ang": 2.444, "bond_order": 0.97, "charge": 0.15, "angle_from_the_leaving_atom": 67}, {"atoms": "Ge8–F11", "group": "F", "length_ang": 1.876, "bond_order": 0.52, "charge": -0.56, "hydrogen_bonds_accepted": 2, "angle_from_the_leaving_atom": 81}, {"atoms": "Ge8–H26", "group": "H", "length_ang": 1.546, "bond_order": 0.95, "charge": -0.07, "angle_from_the_leaving_atom": 179}], "other_changing_bonds": [{"atoms": "Ge10–H35", "length_ang": 1.918, "bond_order": 0.47}, {"atoms": "O13–H35", "length_ang": 1.192, "bond_order": 0.44}], "other_imaginary_modes_counted_as_real_per_cm": ["18i"]}, "the products' complex"], "barrier_at_25_C_kJ_per_mol": {"ωB97M-V": 180.1, "PBE0-D3(BJ)": 189.1, "r²SCAN-D4": 178.6, "LC-ωPBE-D3(BJ)": 207.5, "ωB97M-V in C-PCM": 216.2}}, "net_reaction": {"about": "That bond's reaction with the neutral reagent, between separate molecules in the continuum with no explicit water, each at 1 mol/L but for water, which is pure. Against eight measured equilibria, ωB97M-V's net reactions are 28 kJ/mol (109%) too favourable for the four in which HF replaces a borate's OH, and 6 (47%) off on average for the rest. Against the NBS tables (Wagman et al., J. Phys. Chem. Ref. Data 11, Suppl. 2, 1982), ωB97M-V in SMD hydrates a lone HF 14 kJ/mol (43%) too weakly, and a water 4 kJ/mol (16%) too strongly, which by itself makes the side with HF too high.", "smiles": "F + [GeH2]1[GeH]2[GeH2][GeH]3[GeH2][GeH]1[GeH2][GeH]([GeH2]2)[GeH2]3 >> [F][GeH]1[GeH2][GeH]2[GeH2][GeH]([GeH3])[GeH2][GeH]([GeH2]1)[GeH2]2", "free_energy_at_25_C_kJ_per_mol": {"ωB97M-V": 12.4, "PBE0-D3(BJ)": 27.4, "r²SCAN-D4": 14.9, "LC-ωPBE-D3(BJ)": 18.9, "ωB97M-V in C-PCM": 21.7}, "energy_without_thermal_terms_by_ωB97M-V_kJ_per_mol": -13.3}, "starts_in_the_search": 9927, "series": ["MH–M′ in a ten-atom cage, as on a (111) face, in which what changes is the elements", "GeH–Ge at a corner of a ten-atom cage cut from germanium and capped with H, as on a (111) face with each etchant"], "run_times": ["search by a learned potential (OrbMol-v2) plus a model of solvation (37 atoms): 798 s on 32 vCPUs (Intel Xeon).", "convergence of saddles, with the descents to their ends, by B3LYP-D4 in C-PCM water, in PySCF, 4 runs (37 atoms): 3,751 to 7,783 s each on 32 vCPUs (AMD EPYC).", "relaxation of the lowest candidates by B3LYP-D4 in C-PCM water, in PySCF, 5 runs (28 to 37 atoms): 1,438 to 4,518 s each on 32 vCPUs (AMD EPYC, Intel Xeon).", "vibrations by B3LYP-D4 in C-PCM water, in PySCF, 28 runs (26 to 37 atoms): 1,278 to 4,845 s each on 32 vCPUs (AMD EPYC, Intel Xeon).", "search by a learned potential (OrbMol-v2) plus a model of solvation, 3 runs (11 to 28 atoms): 34 to 460 s each on 16 vCPUs (AMD EPYC, Intel Xeon).", "relaxation of the lowest candidates by B3LYP-D4 in C-PCM water, in PySCF (26 atoms): 186 s on 16 vCPUs (AMD EPYC).", "relaxation of the lowest candidates by B3LYP-D4 in C-PCM water, in PySCF, 2 runs (2 to 11 atoms): 12 to 117 s each on 4 vCPUs (AMD EPYC).", "vibrations by B3LYP-D4 in C-PCM water, in PySCF, 2 runs (2 to 11 atoms): 7 to 113 s each on 4 vCPUs (AMD EPYC).", "search by a learned potential (OrbMol-v2) plus a model of solvation (2 atoms): 11 s on 4 vCPUs (AMD EPYC).", "def2-TZVPD single points in PySCF, in four functionals in SMD water, and in ωB97M-V also in C-PCM and a vacuum, 9 runs (28 to 37 atoms): 1,002 to 2,410 s each on 16 vCPUs (AMD EPYC, Intel Xeon).", "def2-TZVPD single points in PySCF, in four functionals in SMD water, and in ωB97M-V also in C-PCM and a vacuum (26 atoms): 1,118 s on 8 vCPUs (AMD EPYC).", "def2-TZVPD single points in PySCF, in four functionals in SMD water, and in ωB97M-V also in C-PCM and a vacuum, 2 runs (2 to 11 atoms): 11 to 71 s each on 4 vCPUs (AMD EPYC)."]}